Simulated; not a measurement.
{"formula": "BaPtSn2", "space_group": "R-3m", "property": "Bader charges", "method": {"name": "r²SCAN, with Bader's analysis of the density", "program": "our DFT code", "known_error": "In our tests on over 100 crystals, our DFT code's and VASP's mean charges of an element differed by 0.01 e in the median, and by about 0.3 e at most, in perchlorates, where our DFT code's match a calculation with all the electrons."}, "notes": ["A Bader charge is not an oxidation state: in a salt it's usually smaller, and in an alloy it also counts how the atoms share the space.", "Our own script averages the atoms' charges, and gives any maximum of the density on a bond between two like atoms of a non-metal or metalloid to those atoms.", "Electrons between the atoms, as in an electride, count as an atom's unless the density has a maximum there.", "The values leave out spin–orbit coupling."], "structure": {"cell": {"a": 4.534, "c": 19.206}, "sites": [["Ba", "3a", 0, 0, 0], ["Pt", "3b", 0, 0, 0.5], ["Sn", "6c", 0, 0, 0.2131]], "relaxed_in": "r²SCAN", "starting_structure": "a calculated one from the Alexandria database"}, "values": {"mean_charges_e": {"Ba": 1.24, "Pt": -1.31, "Sn": 0.03}, "mean_basin_volumes_Å3": {"Ba": 29.5, "Pt": 28.8, "Sn": 27.9}}, "ground_state": {"method": "r²SCAN", "program": "our DFT code", "energy_above_hull_meV_per_atom": 24, "magnetic_order": "none"}, "notes_on_the_results": {"notes": ["The remaining notes are on the crystal's structure and ground state.", "Another structure of this formula, one from Alexandria in space group Cmcm, lies 23 meV per atom below the crystal."]}, "run_times": {"this_property": ["Our DFT code, r²SCAN single point with Bader charges (4 atoms, 2,048 k-points): 25 s on 4 vCPUs (Intel Xeon)."]}}